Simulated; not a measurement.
{"formula": "Pb3GeO5", "space_group": "P2_1", "property": "point defect", "of": {"defect": "C on O's site", "site": ["O", "2a", 0.2, 0.5434, 0.4029]}, "method": {"name": "r²SCAN supercell at one k-point, searched from several starting structures in PBEsol, relaxed in VASP, given its energies by single points in our DFT code, corrected for its size, and set against HSE06's band edges", "program": "VASP 6.6.1 for the supercells' structures, with our DFT code for their energies, our DFT code for the band edges and the permittivity, and pydefect 0.10.1 for the correction", "known_error": "Twenty-four acceptors' levels were 0.26 eV from measured ones on average, and mostly too deep; formation energies were 0.5 eV off for Schottky and Frenkel pairs, nearly all in halides, and a like calculation of neutral oxygen vacancies was 0.8 eV off. All those tests but the oxygen vacancies' had VASP's energies for the supercells, and not our DFT code's. The cells weren't relaxed again in our DFT code, which would usually change the energies only slightly. A capture's relaxation and emission peak are more sensitive to that."}, "notes": ["Its structure at a charge of 0 isn't described here, and may differ by bonds that are broken or made. No charge more positive than +4 was calculated, though it may reach one, so a level may be missing, and the formation energy too high. Only the nearest neighbours are listed, so longer bonds may be left out. In such a compound of Pb, HSE06's gap may be too wide as well as too narrow, and the levels' depths err with it. The edges' error also passes into the formation energies of charged states, and of those with a shallow or localised carrier.", "The remaining notes are on the crystal's structure and ground state.", "The gap in r²SCAN is typically 20 to 30% too narrow, by our tests.", "With spin–orbit coupling a gap in r²SCAN is usually too narrow, so it needn't be nearer the real one than the gap without."], "caution": "Some of these results are doubtful; see the notes after them.", "values": {"host_band_gap_eV": 3.31, "stable_charges": null, "transition_levels": [{"charges": "+4/+2", "above_valence_band_eV": 0.6, "below_conduction_band_eV": 2.7}, {"charges": "+2/0", "above_valence_band_eV": null, "below_conduction_band_eV": null}, {"charges": "0/-1", "above_valence_band_eV": null, "below_conduction_band_eV": null}, {"charges": "-1/-2", "above_valence_band_eV": 2.13, "below_conduction_band_eV": 1.18}], "formation_energy_with_fermi_level_at_valence_band_top_eV": {"+4": null, "+3": 0.5, "+2": null, "+1": 2.83, "0": null, "-1": 6.23, "-2": 8.36}, "formation_energy_with_fermi_level_in_mid_gap_eV": null, "growth_for_these_energies": {"favours_the_defect": "most", "chemical_potentials_from_elements_at_0_K_eV": {"C": -0.04, "O": -2.51}, "in_equilibrium_with": ["elemental Pb", "solid Pb₅Ge₃O₁₁ from the Materials Project", "solid Pb₂O(CO₃) from the Materials Project"]}, "unpaired_electrons": {"+4": null, "+2": null, "0": 0, "-1": 1, "-2": 0}}, "structure": {"cell": {"a": 5.314, "b": 10.552, "c": 5.543, "beta": 93.17}, "sites": [["Pb", "2a", 0.0058, 0, 0.019], ["Pb", "2a", 0.0146, 0.7332, 0.4953], ["Pb", "2a", 0.476, 0.2487, 0.0526], ["Ge", "2a", 0.4758, 0.0082, 0.5536], ["O", "2a", 0.1248, 0.6936, 0.8933], ["O", "2a", 0.2, 0.5434, 0.4029], ["O", "2a", 0.3332, 0.0691, 0.8109], ["O", "2a", 0.3296, 0.0904, 0.3058], ["O", "2a", 0.4265, 0.8446, 0.5323]], "relaxed_in": "r²SCAN", "starting_structure": "a measured one from the Crystallography Open Database"}, "ground_state": {"method": "r²SCAN", "program": "our DFT code", "energy_above_hull_meV_per_atom": 0, "magnetic_order": "none"}, "notes_on_the_results": {"notes": ["Charges from +4 to −2 were calculated, in a supercell of 72 atoms whose images lie 11.1 Å apart. There, at one mean-value k-point, away from Γ, VASP relaxed 25 defect structures with PBEsol, and then, with r²SCAN, the best at each charge that the defect held. A relaxation stops, often at its first step in the second functional, once it is predicted to gain under 4 meV more in the first or 8 meV in the second, and that gain is counted. One that runs out of steps may have up to 50 meV left. The size correction (after Kumagai and Oba) uses a static permittivity of 12 to 28 by axis. Of three sites it is on the one that is lowest at a charge of −2, by 0.11 and 0.55 eV in PBEsol. Its other charges were started only there, and on another site its levels may differ. Of the five sites that O has, only three were calculated.", "Aligned by the mean electrostatic potential, HSE06's valence-band top lies 0.41 eV below r²SCAN's, and its conduction-band bottom 0.14 eV above r²SCAN's, whose gap is 2.76 eV with the supercell's settings. These values leave out spin–orbit coupling, which narrows the ground state's gap by 0.17 eV. Unless it is said below, a deep level stays put while those edges move, so its depth changes by that edge's shift.", "The formation energies and levels are from single points in our DFT code with r²SCAN, at the same k-point, on the structures that VASP relaxed: the perfect cell's and the defect's at charges of +4, +3, +2, +1, 0, −1 and −2. The elements' energies are our DFT code's too, as the chemical potentials are. The structures, the spins, the orbitals that decide which states count and the relaxation that follows a capture are VASP's. So are r²SCAN's own gap and band edges above, and the energy by which the perfect crystal traps a carrier, which therefore compares only roughly with the energies here.", "The level (+4/+2) takes more than one electron at once, but there the charge +3 lies 0.02 eV higher, so near that a negative U isn't shown.", "At a charge of −2, it has 1 Ge at 1.89 Å and 2 Pb at 2.32 to 2.38 Å, where O had 1 Ge at 1.77 Å and 2 Pb at 2.30 to 2.57 Å, and lies 0.4 Å off the site. At a charge of −1, with one unpaired electron and 72% of the atoms' spin on one C, it has 1 Ge at 1.91 Å and 2 Pb at 2.33 to 2.41 Å, where O had 1 Ge at 1.77 Å and 2 Pb at 2.30 to 2.57 Å. At a charge of +2, it has 1 O at 1.16 Å, where O had 1 Ge at 1.77 Å and 1 Pb at 2.30 Å (of which 1 Pb is now 2.61 Å away and 1 Ge is now 2.28 Å away), and lies 0.6 Å off the site, and one Ge atom has moved 1.4 Å off its site. At a charge of +4, it has 1 O at 1.14 Å, where O had 1 Ge at 1.77 Å and 1 Pb at 2.30 Å (of which 1 Pb is now 2.91 Å away and 1 Ge is now 2.64 Å away), and lies 0.6 Å off the site, and one Ge atom has moved 2.0 Å off its site.", "At a charge of +4 at least one starting structure didn't settle, or rearranged the whole cell, and is left out.", "The closed shell at a charge of 0 came out unstable beside a stable open one, from whose structure it wasn't started. So a lower form or spin of it may have been missed, and its energy and levels aren't settled. That charge may be the lowest in mid-gap, so the energy there isn't settled.", "These numbers aren't settled, and are only for information. With the Fermi level at the valence-band top, the formation energy came out at 5.38 eV at a charge of 0.", "O₂ is taken as no richer than at 1000 K and 1 bar, and all else is at 0 K. With the Fermi level near enough to the valence-band top its energy is below zero, so it would form until it had pushed the Fermi level back.", "With two or more holes, this defect may have a lower structure than the search found, since the atoms around it can then bond or move in more ways than were tried. So the values that this is likeliest to change aren't given, and the others are for the structures that were found.", "The remaining notes are on the crystal's structure and ground state.", "Learned potentials relaxed some other structures of this formula and put them higher, and DFT didn't calculate them, so one may still be lower."]}, "run_times": {"this_property": ["Our DFT code, r²SCAN single point (18 atoms, 36 k-points): 20 s on 4 vCPUs (Intel Xeon 6975P-C).", "Our DFT code, HSE06 single point with band energies (18 atoms, 45 k-points, bands at 2 k-points): 2.7 min on 16 vCPUs (AMD EPYC).", "Our DFT code, r²SCAN single point with band energies (18 atoms, 64 k-points, bands at 4 k-points): 16 s on 4 vCPUs (AMD EPYC).", "Our DFT code, r²SCAN DFPT Γ-point phonons, permittivity and Born charges with their ground state (18 atoms, 48 k-points, further k-points of its own for the field's response): 83 s on 16 vCPUs (AMD EPYC).", "pydefect, finite-size charge corrections, 30 runs: 2 to 3 s each on 4 vCPUs, summing to 64 s.", "Our DFT code, r²SCAN single point, 8 runs (72 atoms, 1 k-point): from 62 s (charged cell) to 3.5 min (spin-polarised, charged cell) on 4 vCPUs (Intel Xeon), summing to 17 min.", "Its runs, timed or not, include those on the perfect crystal, and any on an element, but not those behind its hull of competing phases."]}}